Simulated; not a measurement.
{"formula": "Bi5CoFe4O15", "space_group": "P1", "property": "magnetic ground state among collinear orders", "method": {"name": "r²SCAN+U (U = 2.3 eV on Co and 2.5 eV on Fe)", "program": "dft", "known_error": "On oxides and halides with a U in our tests, it told rightly whether a magnet has a net moment or is an antiferromagnet in 158 of 184, missed measured ordered moments by 0.3 μB on average, and gave an order to 10 of 11 that really have none. Its competing phases and elements may have used any of our builds. Put on one zero, their energies agreed within 0.13 meV per atom in nine of ten, but about one magnetic run in fifty ended in another state."}, "notes": ["The moments are spins alone, and a site's is that within a sphere whose radius is about 0.4 of its atom's shortest bond.", "A label such as Fe1 counts that element's sites, in the structure's order.", "The values with spin–orbit coupling rest on a further run, with no atom moved and the spins started along c. All the others leave it out.", "In our tests on oxides, the gap in r²SCAN with a U missed measured ones by 0.5 eV on average, and was about as often too wide as too narrow.", "With spin–orbit coupling a gap in r²SCAN+U is usually too narrow, so it needn't be nearer the real one than the gap without."], "caution": "Some of these results are doubtful; see the notes after them.", "structure": {"cell": {"a": 3.755, "b": 5.972, "c": 15.083, "alpha": 87.53, "beta": 88.56, "gamma": 88.5}, "sites": [["Bi", "1a", 0, 0, 0], ["Bi", "1a", -0.0006, 0.7978, 0.5982], ["Bi", "1a", -0.006, 0.4007, 0.7997], ["Bi", "1a", 0.0239, 0.1825, 0.404], ["Bi", "1a", -0.0008, 0.5988, 0.2014], ["Co", "1a", 0.5547, 0.7146, 0.423], ["Fe", "1a", 0.5499, 0.3222, 0.625], ["Fe", "1a", 0.5547, 0.1204, 0.2276], ["Fe", "1a", 0.553, 0.5205, 0.0267], ["Fe", "1a", 0.5512, 0.9208, 0.8259], ["O", "1a", 0.0485, 0.4031, 0.6536], ["O", "1a", 0.052, 0.1956, 0.257], ["O", "1a", 0.0517, 0.601, 0.0551], ["O", "1a", 0.0502, -0.0008, 0.8547], ["O", "1a", 0.0512, 0.8084, 0.4524], ["O", "1a", 0.5613, 0.3985, 0.1531], ["O", "1a", 0.5549, 0.6042, 0.5505], ["O", "1a", 0.5577, 0.2012, 0.7517], ["O", "1a", 0.5527, 0.0099, 0.3566], ["O", "1a", 0.5577, 0.8032, 0.9534], ["O", "1a", 0.5795, 0.4905, 0.3521], ["O", "1a", 0.5857, 0.2756, 0.9556], ["O", "1a", 0.5796, 0.077, 0.5547], ["O", "1a", 0.5842, 0.8708, 0.1591], ["O", "1a", 0.5801, 0.6726, 0.7565]], "relaxed_in": "r²SCAN+U (U = 2.3 eV on Co and 2.5 eV on Fe)", "starting_structure": "a calculated one from the Materials Project"}, "values": {"magnetic_order": "antiferromagnetic", "kind_of_order_is_decided_in_this_method": true, "net_moment_μB_per_formula_unit": 0.0, "site_moments_μB": {"Co": [2.73, -2.73], "Fe1": [3.75, -3.75], "Fe2": [3.76, -3.76], "Fe3": [3.76, -3.76], "Fe4": [3.76, -3.76], "O11": [0.37, -0.37], "O12": [0.2, -0.2], "O13": [0.2, -0.2], "O14": [0.2, -0.2], "O15": [0.19, -0.19]}, "with_spin_orbit": {"sizes_of_spin_moments_μB": {"Co": 2.73, "Fe": 3.76, "O": {"from": 0.0, "to": 0.37}}}, "without_it_on_the_same_k_points": {"sizes_of_spin_moments_μB": {"Co": 2.73, "Fe": 3.76, "O": {"from": 0.0, "to": 0.37}}}, "list_of_orders": [{"order": "the ground state's order (spins opposed in all of the Co–Fe2 pairs at 3.74 Å, all of the Co–Co pairs at 3.76 Å, all of the Fe1–Fe1 pairs at 3.76 Å, all of the Co–Fe1 pairs at 3.77 Å, all of the Fe3–Fe4 pairs at 3.78 Å, all of the Fe1–Fe4 pairs at 3.79 Å and none of the Co–Fe2 pairs at 4.76 Å)", "energy_meV_per_magnetic_atom": -139}, {"order": "spins opposed in all of the Co–Fe2 pairs at 3.74 Å, all of the Co–Co pairs at 3.76 Å, all of the Fe1–Fe1 pairs at 3.76 Å, all of the Co–Fe1 pairs at 3.77 Å, all of the Fe3–Fe4 pairs at 3.78 Å, all of the Fe1–Fe4 pairs at 3.79 Å and all of the Co–Fe2 pairs at 4.76 Å", "energy_meV_per_magnetic_atom": -130}, {"order": "spins opposed in none of the Co–Fe2 pairs at 3.74 Å, all of the Co–Co pairs at 3.76 Å, all of the Fe1–Fe1 pairs at 3.76 Å, all of the Co–Fe1 pairs at 3.77 Å, all of the Fe3–Fe4 pairs at 3.78 Å, all of the Fe1–Fe4 pairs at 3.79 Å and all of the Co–Fe2 pairs at 4.76 Å", "energy_meV_per_magnetic_atom": -128}, {"order": "Co opposed to Fe (spins opposed in all of the Co–Fe2 pairs at 3.74 Å, none of the Co–Co pairs at 3.76 Å, none of the Fe1–Fe1 pairs at 3.76 Å, all of the Co–Fe1 pairs at 3.77 Å, none of the Fe3–Fe4 pairs at 3.78 Å, none of the Fe1–Fe4 pairs at 3.79 Å and all of the Co–Fe2 pairs at 4.76 Å)", "energy_meV_per_magnetic_atom": -32}, {"order": "parallel spins", "energy_meV_per_magnetic_atom": 0}]}, "ground_state": {"method": "r²SCAN+U", "program": "dft", "energy_above_hull_meV_per_atom": 16}, "notes_on_the_results": {"notes": ["By their coarse meshes of k-points, the list's energies can be several meV off.", "The crystal's relaxation moved far from the starting structure.", "Spins are opposed in all of the Co–Fe2 pairs at 3.73 Å and in all of the Co–Co pairs at 3.76 Å. The pairs that O bridges at over 140° are Fe–O–Fe at 3.76 Å (141 to 142°) and 3.78 Å (142 to 144°), all opposed; and Co–O–Fe at 3.76 Å (141°), all opposed.", "This is the lowest state found from 48 collinear starts. The list's distances and energies, per Co or Fe atom, are from rougher runs with fewer k-points, on the structure relaxed from parallel spins. With the two compared states relaxed and with the full k-points, this state lies 149 meV per Co or Fe atom below parallel spins. The list leaves out further states, from −127 up.", "The electrons with a U may settle in several states, and this is the lowest that a search found in this cell.", "The ground state's band edges weren't searched for again with spin–orbit coupling, so its gap with that may be too wide."]}}